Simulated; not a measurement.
{"formula": "Cu2MnGaTe4", "space_group": "I-42m", "property": "phonon spectrum", "method": {"name": "harmonic phonons by finite displacements in r²SCAN+rVV10", "program": "The DFT code for the forces and phonopy 4.13 for the interpolation, with our own scripts for the force constants and sums", "known_error": "In our tests on crystals that r²SCAN makes magnetic metals, the highest optical frequency at Γ, without any longitudinal shift, was typically 4% from the measured one and at worst 19% (12 crystals), but it gave a stable ferromagnet (hcp Co) a large imaginary mode in two programs."}, "notes": ["The force constants are from frozen waves at 4 distinct wavevectors, on a superlattice that is at least 12 Å across.", "The electrons are smeared by 0.15 eV, which weakens any anomaly that comes from the Fermi surface.", "The sums over the modes are given whether or not the crystal survives to each temperature, and leave out anharmonicity, thermal expansion, the electrons' part and the spins' part.", "The k-points can move a metal's low modes far: in our tests a denser mesh raised one by half in one metal, and made a large imaginary one real in another.", "An instability that the Fermi surface causes between the calculated wavevectors could be missed, as could a weak one to a uniform strain.", "The Debye temperature is that of a Debye spectrum with the same mean frequency, and can lie far from the usual one, which rests on the sound waves.", "The dispersion's lines are in the reciprocal axes of the conventional cell, and run from Γ up to the wave that doubles the primitive cell. A point with * is interpolated, which is least sure for the lowest branches, and can make a real mode imaginary.", "Wavevectors q are in the reciprocal axes of the conventional cell.", "The values leave out spin–orbit coupling.", "The remaining notes are on the crystal's structure and ground state.", "r²SCAN+rVV10 can give a metal moments that are too large, or that the real one lacks, and can choose the wrong order."], "values": {"has_imaginary_modes": false, "highest_frequency_cm-1": 215, "optical_frequencies_at_gamma_cm-1": [53, 53, 70, 71, 71, 71, 128, 134, 140, 156, 163, 163, 177, 180, 180, 197, 197, 203, 203, 204, 215], "frequencies_at_zone_boundary_cm-1": {"q = (1/2, 0, 1/2)": [37, 46, 49, 56, 59, 62, 73, 77, 93, 100, 120, 129, 158, 160, 175, 175, 179, 180, 196, 196, 203, 205, 206, 208], "q = (1/2, 1/2, 0)": [38, 41, 42, 42, 45, 47, 68, 70, 111, 112, 123, 129, 165, 168, 168, 172, 180, 181, 194, 195, 201, 203, 204, 214], "q = (0, 0, 1)": [42, 42, 46, 46, 56, 58, 60, 60, 89, 90, 138, 142, 165, 167, 167, 174, 178, 178, 196, 196, 201, 203, 203, 214]}, "dispersion_cm-1": {"(ζ, 0, 0)": {"ζ = 0": [0, 0, 0, 53, 53, 70, 71, 71, 71, 128, 134, 140, 156, 163, 163, 177, 180, 180, 197, 197, 203, 203, 204, 215], "ζ = 1/4*": [24, 28, 45, 53, 59, 64, 66, 73, 76, 122, 127, 136, 155, 162, 167, 178, 179, 180, 197, 198, 202, 204, 205, 212], "ζ = 1/2*": [43, 45, 48, 49, 65, 65, 72, 73, 89, 110, 111, 132, 157, 161, 173, 177, 178, 180, 196, 197, 203, 204, 206, 208], "ζ = 3/4*": [42, 45, 51, 51, 56, 58, 64, 66, 96, 97, 123, 136, 163, 163, 173, 175, 177, 179, 196, 196, 202, 203, 205, 211], "ζ = 1": [42, 42, 46, 46, 56, 58, 60, 60, 89, 90, 138, 142, 165, 167, 167, 174, 178, 178, 196, 196, 201, 203, 203, 214]}, "(ζ, ζ, 0)": {"ζ = 0": [0, 0, 0, 53, 53, 70, 71, 71, 71, 128, 134, 140, 156, 163, 163, 177, 180, 180, 197, 197, 203, 203, 204, 215], "ζ = 1/8*": [13, 18, 36, 53, 56, 65, 68, 72, 75, 125, 131, 138, 156, 164, 164, 178, 179, 180, 197, 197, 203, 203, 205, 214], "ζ = 1/4*": [24, 36, 51, 52, 57, 64, 66, 71, 77, 123, 125, 133, 157, 166, 166, 178, 179, 181, 196, 197, 203, 203, 205, 212], "ζ = 3/8*": [34, 44, 47, 49, 50, 52, 58, 76, 94, 122, 123, 128, 161, 167, 167, 175, 180, 181, 195, 196, 202, 203, 204, 213], "ζ = 1/2": [38, 41, 42, 42, 45, 47, 68, 70, 111, 112, 123, 129, 165, 168, 168, 172, 180, 181, 194, 195, 201, 203, 204, 214]}, "(0, 0, ζ)": {"ζ = 0": [0, 0, 0, 53, 53, 70, 71, 71, 71, 128, 134, 140, 156, 163, 163, 177, 180, 180, 197, 197, 203, 203, 204, 215], "ζ = 1/4*": [13, 13, 24, 53, 53, 68, 69, 69, 69, 129, 135, 135, 158, 164, 164, 177, 180, 180, 197, 197, 203, 203, 204, 215], "ζ = 1/2*": [25, 25, 47, 52, 52, 63, 64, 66, 66, 122, 133, 138, 162, 165, 165, 176, 179, 179, 197, 197, 203, 203, 203, 214], "ζ = 3/4*": [36, 36, 50, 50, 58, 60, 61, 61, 69, 107, 137, 141, 164, 166, 166, 174, 178, 178, 196, 196, 202, 203, 203, 214], "ζ = 1": [42, 42, 46, 46, 56, 58, 60, 60, 89, 90, 138, 142, 165, 167, 167, 174, 178, 178, 196, 196, 201, 203, 203, 214]}}, "density_of_states": {"bin_width_cm-1": 20, "percent_of_modes": [0, 5, 17, 12, 2, 5, 8, 2, 20, 12, 17]}, "mean_frequency_cm-1": 130, "mean_frequency_by_element_cm-1": {"Cu": 134, "Mn": 166, "Ga": 156, "Te": 112}, "debye_temperature_of_the_mean_frequency_K": 250, "widest_gap_cm-1": 13, "branch_groups": [{"branches": 12, "range_cm-1": [0, 142], "kinetic_energy_percent": {"Te": 68, "Cu": 18}}, {"branches": 6, "range_cm-1": [155, 181], "kinetic_energy_percent": {"Cu": 64, "Te": 33}}, {"branches": 6, "range_cm-1": [194, 215], "kinetic_energy_percent": {"Mn": 35, "Ga": 33, "Te": 31}}], "zero_point_energy_meV_per_atom": 24.2, "vibrational_free_energy_meV_per_atom": {"50 K": 23, "100 K": 17, "200 K": -9, "298 K": -46, "600 K": -204, "1000 K": -473}, "vibrational_entropy_J_per_K_mol_atoms": {"50 K": 7.0, "100 K": 17.0, "200 K": 31.6, "298 K": 40.9, "600 K": 58.0, "1000 K": 70.7}, "isochoric_heat_capacity_J_per_K_mol_atoms": {"50 K": 10.4, "100 K": 18.3, "200 K": 22.9, "298 K": 24.0, "600 K": 24.7, "1000 K": 24.9}, "isochoric_specific_heat_at_298_K_J_per_g_K": 0.252, "mean_on_site_force_constant_N_per_m": {"Cu": 78, "Mn": 103, "Ga": 117, "Te": 121}, "rms_displacement_along_one_axis_at_298_K_Å": {"Cu": 0.134, "Mn": 0.128, "Ga": 0.122, "Te": 0.117}, "rms_displacement_along_one_axis_at_0_K_Å": {"Cu": 0.052, "Mn": 0.051, "Ga": 0.047, "Te": 0.041}, "rms_displacement_by_axis_at_298_K_Å": {"Cu": {"c": 0.137, "perpendicular to c": 0.132}, "Mn": {"c": 0.13, "perpendicular to c": 0.127}, "Ga": {"c": 0.119, "perpendicular to c": 0.124}, "Te": {"c": 0.116, "perpendicular to c": 0.117}}}, "structure": {"cell": {"a": 6.022, "c": 11.95}, "sites": [["Cu", "4d", 0, 0.5, 0.25], ["Mn", "2a", 0, 0, 0], ["Ga", "2b", 0, 0, 0.5], ["Te", "8i", 0.2531, 0.2531, 0.1323]], "relaxed_in": "r²SCAN+rVV10", "starting_structure": "a calculated one from the Alexandria database"}, "ground_state": {"method": "r²SCAN+rVV10", "program": "dft", "energy_above_hull_meV_per_atom": 29, "magnetic_order": "ferromagnetic"}, "notes_on_the_results": {"notes": ["The zone's boundary is listed only where a wave doubles the cell. The softest mode there has 63% of its kinetic energy on Te, 21% on Cu and 14% on Ga.", "The forces are those of its calculated ferromagnetic order at 0 K."]}, "run_times": {"this_property": ["r²SCAN+rVV10 single point, 35 runs (spin-polarised): from 26 s (8 atoms, 8×8×8 k-mesh) to 4.0 min (16 atoms, 256 k-points) on 16 vCPUs, summing to 71 min.", "phonopy, phonon spectrum and thermal properties from given force constants (8 atoms): 2 s on 4 vCPUs (AMD EPYC).", "phonopy, phonon density of states from given force constants (8 atoms): 2 s on 4 vCPUs (AMD EPYC).", "phonopy, phonon dispersion from given force constants (8 atoms): 1 s on 4 vCPUs (AMD EPYC).", "Together these used 19 vCPU-hours."]}}